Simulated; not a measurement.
{"formula": "V2O5", "space_group": "Pmmn", "property": "point defect", "of": {"defect": "interstitial O"}, "method": {"name": "DD-RSH-CAM supercell at one k-point, with the atoms relaxed from where r²SCAN+rVV10 left them after a search in PBEsol, and corrected for its size, with r²SCAN+rVV10's changes of energy in a larger supercell of 224 atoms", "program": "VASP 6.6.1, with our DFT code for the band gap and the permittivities, and pydefect 0.10.1 for the correction", "known_error": "This sort of defect wasn't checked systematically, but donors' levels deeper than 0.1 eV were 0.4 eV from measured ones on average, and anion vacancies' 0.2 eV; those tests had no larger supercell and no relaxation in the hybrid."}, "notes": ["Charges from 0 to −2 were calculated, in a supercell of 112 atoms whose images lie 11.0 Å apart. There, at one mean-value k-point, away from Γ, VASP relaxed eleven defect structures with PBEsol, and then, with r²SCAN+rVV10, the best at each charge that the defect held. A relaxation stops, often at its first step in the second functional, once it is predicted to gain under 4 meV more in the first or 8 meV in the second, and that gain is counted. One that runs out of steps may have up to 50 meV left. The size correction (after Kumagai and Oba) uses a static permittivity of 5 to 27 by axis.", "Only its likeliest places were calculated, so a lower one may have been missed. Only the nearest neighbours are listed, so longer bonds may be left out.", "The remaining notes are on the crystal's structure and ground state.", "A real form can lie above another if it is made at high pressure or temperature. DFT can also misrank two forms, as r²SCAN puts rutile above anatase, and hcp Co above bcc.", "In our tests on thirteen oxides of pentavalent V, the gap in r²SCAN was from 13% narrower than the measured one to 30% wider, and more often wider."], "caution": "The crystal's structure or ground state is in some doubt; see the notes after the results.", "values": {"host_band_gap_eV": 4.71, "stable_charges": [0, -2], "further_charges_may_be_stable": true, "transition_levels": [{"charges": "0/-2", "above_valence_band_eV": 3.68, "below_conduction_band_eV": 1.03}]}, "structure": {"origin_choice": 2, "cell": {"a": 3.535, "b": 11.564, "c": 4.222}, "sites": [["V", "4e", 0.25, 0.1018, 0.1118], ["O", "2a", 0.25, 0.25, 1.0064], ["O", "4e", 0.25, 0.1032, 0.4852], ["O", "4e", 0.25, 0.5687, 0.9962]], "relaxed_in": "r²SCAN+rVV10", "starting_structure": "a calculated one from the Materials Project"}, "ground_state": {"method": "r²SCAN+rVV10", "program": "our DFT code", "energy_above_hull_meV_per_atom": 13, "magnetic_order": "none"}, "notes_on_the_results": {"notes": ["VASP then relaxed the perfect cell and three of the defect's structures in DD-RSH-CAM, on the same lattice but without dispersion forces. The perfect cell's atoms moved by up to 0.07 Å, which gained 2.27 eV, and the defect's structures were given the same moves beforehand. The valence-band top is the perfect cell's highest level, moved by r²SCAN's step from its k-point to the true top. The gap of 4.71 eV is DD-RSH-CAM's by our DFT code on r²SCAN's structure, plus the 0.23 eV by which relaxing widened it at the cell's k-point. DD-RSH-CAM's share of exact exchange falls from 100% at short range to 19% at long range, which is the inverse of the crystal's electronic permittivity, and is half way between at 0.4 Å. Where a band edge is made of d levels whose shell isn't full, DD-RSH-CAM's gap can be far too wide: by 1 to 3 eV in the monoxides from MnO to NiO (Liu et al., 2020, J. Phys.: Condens. Matter 32, 015502). In our tests it is 0.7 eV too wide in TiO₂, whose shell is empty, and in LiCoO₂, whose cobalt has no moment, it is 6.5 eV where HSE06 gives 4.2.", "With r²SCAN+rVV10, VASP also relaxed the states that are stable or nearly so in a larger supercell, of 224 atoms whose images lie 14.3 Å apart, and corrected them likewise. That changed their energies by +0.01 eV at 0, +0.08 eV at −1 and +0.17 eV at −2. DD-RSH-CAM wasn't run in that cell, and its energies at those charges are given the same changes.", "As the Fermi level rises through the gap, the defect's charge goes from 0 to −2. (0/−2) lies 3.68 eV above the valence-band top and 1.03 eV below the conduction-band bottom. It takes more than one electron at once (negative U), and there the charge −1 lies 0.87 eV higher. No positive state was found to be stable in the gap.", "Counting from the valence-band top, the study from r²SCAN+rVV10's energies, in HSE06's gap of 3.3 eV, has (0/−2) at 2.71 eV. That puts (0/−2) 0.55 eV below HSE06's conduction-band bottom.", "At a charge of −2, it has 1 V at 1.57 Å, and one V atom has moved 1.2 Å towards it. At a charge of 0, it has 1 O at 1.41 Å, and one O atom has moved 0.8 Å away from it.", "The defect's own relaxation in DD-RSH-CAM gained 0.06 eV at 0, 0.27 eV at −1 and 0.19 eV at −2.", "No run was made at a positive charge, since the search stops where PBEsol shows no level of the defect's own for more holes, so such a state isn't ruled out.", "The remaining notes are on the crystal's structure and ground state.", "The crystal's relaxation moved far from the starting structure.", "The crystal lies 13 meV per atom above another structure of this formula, one from our own calculations in space group P4/n."]}, "run_times": {"this_property": ["Our DFT code, r²SCAN DFPT permittivity and Born charges with their ground state (14 atoms, 100 k-points, further k-points of its own for the field's response): 14 s on 16 vCPUs (AMD EPYC).", "Our DFT code, RPA@r²SCAN dielectric matrix at one q-point with its ground state (14 atoms, 4 k-points, 720 empty bands, 150 eV screening cutoff): 15 s on 16 vCPUs (AMD EPYC).", "Our DFT code, DD-RSH-CAM single point (14 atoms, 64 k-points): 62 s on 16 vCPUs (AMD EPYC).", "Our DFT code, DD-RSH-CAM's screened stand-in single point with band energies (14 atoms, 64 k-points, bands at 3 k-points): 1.7 min on 16 vCPUs (AMD EPYC).", "Our DFT code, r²SCAN single point, 2 runs (14 atoms): 8 s (48 k-points) and 14 s (224 k-points) on 4 vCPUs (AMD EPYC).", "Our DFT code, r²SCAN single point with band energies (14 atoms, 48 k-points, bands at 97 k-points): 6 s on 16 vCPUs (AMD EPYC).", "Our DFT code, r²SCAN single point with band energies, 3 runs (14 atoms): from 8 s (48 k-points, bands at 8 k-points) to 13 s (120 k-points, bands at 4 k-points) on 4 vCPUs (AMD EPYC), summing to 31 s.", "Our DFT code, HSE06 single point with band energies (14 atoms, 64 k-points, bands at 3 k-points): 50 s on 16 vCPUs (AMD EPYC).", "Our DFT code, r²SCAN DFPT Γ-point phonons, permittivity and Born charges with their ground state (14 atoms, 100 k-points, further k-points of its own for the field's response): 26 s on 16 vCPUs (AMD EPYC).", "pydefect, finite-size charge corrections, 11 runs: 2 to 5 s each on 4 vCPUs, summing to 38 s.", "Its runs, timed or not, include those on the perfect crystal, and the semilocal search for the defect's structures."]}}